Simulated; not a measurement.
{"formula": "RhPb", "space_group": "P6/mmm", "property": "plasma frequency and Fermi velocity", "method": {"name": "r²SCAN", "program": "The DFT code and BoltzTraP2 26.3.1", "known_error": "In our tests on 28 metals, its plasma frequencies missed the measured ones by 13% in the median and were mostly too high, most of all in the magnets Fe and FeSn, at 1.7 and 2.6 times the measured."}, "notes": ["BoltzTraP2 interpolated the bands from 152 irreducible k-points. The sums over the Fermi surface are at 300 K, without spin–orbit coupling. The plasma frequency is Drude's, unscreened. All electrons are taken to have one mean free path λ, which isn't calculated. Correlations that make electrons heavier are left out.", "The remaining notes are on the crystal's structure and ground state.", "A real form can lie above another if it is made at high pressure or temperature. DFT can also misrank two forms, as r²SCAN puts rutile above anatase, and hcp Co above bcc."], "caution": "The crystal's structure or ground state is in some doubt; see the notes after the results.", "values": {"plasma_frequency_eV": 5.22, "rms_fermi_velocity_1e5_m_per_s": 8.31, "resistivity_times_mean_free_path_1e-16_ohm_m2": 15.6, "lowest_plasma_frequency_eV": 2.7, "highest_plasma_frequency_eV": 8.19, "resistivity_times_mean_free_path_along_best_axis_1e-16_ohm_m2": 6.56, "resistivity_times_mean_free_path_along_worst_axis_1e-16_ohm_m2": 49.7}, "structure": {"cell": {"a": 5.705, "c": 4.458}, "sites": [["Rh", "3f", 0.5, 0, 0], ["Pb", "1a", 0, 0, 0], ["Pb", "2d", "1/3", "2/3", 0.5]], "relaxed_in": "r²SCAN", "starting_structure": "a measured one from the Crystallography Open Database"}, "ground_state": {"method": "r²SCAN", "program": "dft", "energy_above_hull_meV_per_atom": 9, "magnetic_order": "none"}, "notes_on_the_results": {"notes": ["The plasma frequency is 2.70 eV in the ab plane and 8.19 along c, with a root mean square of 5.22. On their own k-mesh, these sums have 0.32 states per eV and atom at the Fermi level.", "The resistivity times λ is 49.7 × 10⁻¹⁶ Ω m² in the ab plane and 6.56 along c, with a harmonic mean of 15.6.", "The remaining notes are on the crystal's structure and ground state.", "The crystal lies 9 meV per atom above another structure of this formula, one from our own calculations in space group P-62m."]}, "run_times": {"this_property": ["r²SCAN single point with band energies, 2 runs (6 atoms, 441 k-points): 11 s (bands at 60 k-points) and 13 s (bands at 152 k-points) on 4 vCPUs (AMD EPYC).", "r²SCAN single point with band energies (6 atoms, 441 k-points, bands at 320 k-points): 7 s on 16 vCPUs (AMD EPYC).", "BoltzTraP2, band interpolation and Boltzmann transport, 2 runs (6 atoms, 5 bands): 6 s (60 irreducible k-points) and 6 s (152 irreducible k-points) on 4 vCPUs (AMD EPYC).", "Together these used 4.3 vCPU-minutes."]}}